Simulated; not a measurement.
{"formula": "K2InVF6", "space_group": "P-1", "property": "relaxed structure and formation energy", "method": {"name": "r²SCAN+U (U = 1 eV on V)", "program": "dft", "known_error": "On oxides and halides with a U in our tests, it missed measured formation enthalpies by 0.03 eV per atom and volumes by 1% on average. Its competing phases and elements may have used any of our builds. Put on one zero, their energies agreed within 0.13 meV per atom in nine of ten, but about one magnetic run in fifty ended in another state."}, "notes": ["A learned potential took the relaxation's first steps, and DFT finished it. No distortion of lower symmetry was looked for, except any that an order of spins or orbitals brings, so the crystal may be unstable against one.", "The hull is built from a list of measured and predicted phases of these elements, in the same method. Most of those were relaxed by a learned potential and then loosely by DFT, which in a few left the potential's cell as it was.", "The energies of the metals with a U, and of O₂, F₂ and Cl₂, each have a shift that is fitted to measured formation enthalpies.", "In our tests on fluorides of Cr and Co, the method favoured the metal's higher valence by about 0.2 eV per metal atom, which bears on the energy above the hull.", "A label such as F1 counts that element's sites, in the structure's order.", "The formation energy is relative to bcc K, tetragonal In, V's fitted energy and F₂'s fitted energy.", "Our list of phases has no other structure of this formula, so none was compared.", "In our tests on five chlorides and bromides, the gap in r²SCAN with a U was up to 1.5 eV too narrow. We have tested no fluoride, whose gap may be several eV too narrow.", "r²SCAN+U can choose the wrong magnetic order, or give one to a crystal that really has none."], "caution": "Some of these results are doubtful; see the notes after them.", "values": {"formation_energy_eV_per_atom": -2.872, "energy_above_hull_meV_per_atom": 71, "band_gap_eV": 1.76, "gap_is_direct": false, "least_direct_gap_eV": 1.78, "density_g_per_cm3": 3.46, "volume_Å3_per_atom": 17.19, "magnetic_order": "ferromagnetic", "kind_of_order_is_decided_in_this_method": false, "net_moment_μB_per_formula_unit": 2.0, "dimensions_of_bonding": 3, "is_polar": false, "nearest_neighbours_Å": {"V–F": 1.93, "In–F": 2.55, "K–F": 2.67}, "neighbours": {"K": "7 F (6 at 2.67 to 2.83 and 1 at 3.33 Å) [3 more F at 3.57 to 3.61 Å]", "In": "6 F (2 at 2.55, 2 at 2.68 and 2 at 2.71 Å) [InF₆ octahedron, angles 81 to 99°]", "V": "6 F (4 at 1.93 and 2 at 2.00 Å) [VF₆ octahedron]", "F1": "1 V at 2.00 Å, 1 In at 2.55 Å and 2 K at 2.68 and 2.69 Å", "F2": "1 V at 1.93 Å, 3 K (1 at 2.67, 1 at 2.83 and 1 at 3.33 Å) and 1 In at 2.68 Å", "F3": "1 V at 1.93 Å, 2 K at 2.68 and 2.83 Å and 1 In at 2.71 Å"}, "shortest_distances_of_other_pairs_Å": {"K–V": 3.59, "K–In": 3.81}, "lowest_mixture_of_other_formulas": [{"formula": "K5V3F14", "space_group": "P4/mnc", "share_of_atoms": 0.733, "formation_energy_eV_per_atom": -3.207, "structure_is_from": "the Materials Project"}, {"formula": "KInF4", "space_group": "P3_121", "share_of_atoms": 0.2, "formation_energy_eV_per_atom": -2.954, "structure_is_by_analogy": true}, {"formula": "In", "share_of_atoms": 0.067}], "energy_above_that_mixture_meV_per_atom": 71}, "structure": {"cell": {"a": 6.031, "b": 6.184, "c": 6.245, "alpha": 62.77, "beta": 62.01, "gamma": 61.12}, "sites": [["K", "2i", 0.2407, 0.261, 0.2716], ["In", "1a", 0, 0, 0], ["V", "1h", 0.5, 0.5, 0.5], ["F", "2i", 0.2181, 0.3388, 0.6717], ["F", "2i", 0.2427, 0.7986, 0.6145], ["F", "2i", 0.4039, 0.6576, 0.194]], "relaxed_in": "r²SCAN+U (U = 1 eV on V)", "before_relaxation": {"source": "a calculated one from the Alexandria database", "space_group": "P-1", "cell": {"a": 6.151, "b": 6.276, "c": 6.313, "alpha": 62.55, "beta": 62.32, "gamma": 62.51}, "sites": [["K", "2i", 0.2542, 0.2606, 0.27], ["In", "1a", 0, 0, 0], ["V", "1h", 0.5, 0.5, 0.5], ["F", "2i", 0.1996, 0.3687, 0.6799], ["F", "2i", 0.283, 0.8014, 0.6184], ["F", "2i", 0.3932, 0.6807, 0.1924]]}}, "notes_on_the_results": {"notes": ["Another state ties with parallel spins, which are shown by convention.", "The lowest orders that were compared lie within 1 meV per magnetic atom of each other, so in this method the crystal would order only below about 10 K, if at all, unless other pairs of spins couple more strongly.", "Through its 6 F, In shares corners with 6 V. Through its 6 F, V shares corners with 6 In. That count leaves out K.", "The magnetic order is undecided, since the lowest states are too close to rank with confidence.", "The gap depends on the order: in r²SCAN+U and on the same k-points, another state, with opposed spins and no net moment, has a gap that is 0.07 eV wider.", "Occupations of the d shells' natural orbitals, out of 1 for each spin, with U = 1 eV on V: V, majority 0.99 × 2, 0.23, 0.18, 0.12 and minority 0.19, 0.17, 0.09, 0.07 × 2.", "The electrons with a U may settle in several states, and this is the lowest that a search found in this cell.", "The band gap is indirect, from a point near k = (0.49, 0.66, 0.17) to the zone-boundary point k = (0, 0.5, 0). Both edges of the gap belong to the majority spin. The least direct gap within one spin lies at a point near k = (0.45, 0.65, 0.11). Here k is in the reciprocal axes of the conventional cell."]}, "run_times": {"relaxation_and_ground_state": ["The learned potential PET-OMat, first guess at the structure, which DFT may not use (10 atoms): 9 s on 4 vCPUs (AMD EPYC).", "r²SCAN+U single point, 11 runs (10 atoms): from 8 s (3×3×3 k-mesh, spin-polarised, light settings) to 28 s (4×4×4 k-mesh, spin-polarised, light settings) on 4 vCPUs (Intel Xeon), summing to 3.5 min.", "r²SCAN+U single point, 9 runs (spin-polarised): from 12 s (20 atoms, 32 k-points, light settings) to 40 s (20 atoms, 108 k-points) on 16 vCPUs (Intel Xeon), summing to 2.9 min.", "r²SCAN+U search for the lowest filling of the orbitals, 2 runs (10 atoms, 3×3×3 k-mesh, spin-polarised, light settings): 24 to 74 s each on 4 vCPUs (Intel Xeon).", "r²SCAN+U relaxation (10 atoms, 48 k-points, spin-polarised, 18 steps): 92 s on 16 vCPUs (Intel Xeon).", "r²SCAN+U single point with band energies, 3 runs (10 atoms, 6×6×6 k-mesh, spin-polarised): from 18 s (bands at 15 k-points) to 26 s (bands at 229 k-points) on 16 vCPUs (Intel Xeon), summing to 65 s.", "Together these used 1.8 vCPU-hours."]}}